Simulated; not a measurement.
{"formula": "Sr6Sb3As", "space_group": "P2_1/c", "property": "electric field gradients and quadrupole couplings", "method": {"name": "r²SCAN+rVV10", "program": "dft", "known_error": "In our tests on 74 crystals, 83 quadrupole couplings of various elements lay typically 10% from the measured ones, and within 25% four times in five, though small ones can be far off."}, "notes": ["The gradients are for atoms at rest. Vzz is the tensor's principal value of largest size. A coupling is the size of eQVzz/h, for the isotope's tabulated quadrupole moment Q (Stone, IAEA, INDC(NDS)-0833, 2021). A site's number counts its element's sites in the structure's order.", "Spin–orbit coupling is left out, which can move the gradients at and beside Sb. In our tests it moved some heavy elements' by next to nothing, and Bi's in Bi₂Se₃ by over half.", "The remaining notes are on the crystal's structure and ground state.", "The gap in r²SCAN+rVV10 is typically 20 to 30% too narrow, by our tests."], "caution": "Some of these results are doubtful; see the notes after them.", "structure": {"cell": {"a": 8.026, "b": 8.586, "c": 13.899, "beta": 124.9}, "sites": [["Sr", "4e", 0.1259, 0.1821, 0.4335], ["Sr", "4e", 0.2469, 0.6971, 0.4258], ["Sr", "4e", 0.4017, 0.0725, 0.257], ["Sb", "2a", 0, 0, 0], ["Sb", "4e", 0.2219, 0.0777, 0.7475], ["As", "2d", 0.5, 0, 0.5]], "relaxed_in": "r²SCAN+rVV10", "starting_structure": "a calculated one from the Alexandria database"}, "values": {"sites": {"Sr1": {"Vzz_1e21_V_per_m2": -8.3, "asymmetry": 0.56, "isotope": "87Sr", "quadrupole_coupling_size_MHz": 61.2, "highest_NQR_line_MHz": 9.94}, "Sr2": {"Vzz_1e21_V_per_m2": -8.15, "asymmetry": 0.57, "isotope": "87Sr", "quadrupole_coupling_size_MHz": 60.1, "highest_NQR_line_MHz": 9.75}, "Sr3": {"Vzz_1e21_V_per_m2": 8.0, "asymmetry": 0.25, "isotope": "87Sr", "quadrupole_coupling_size_MHz": 59.0, "highest_NQR_line_MHz": 9.79}, "Sb1": {"Vzz_1e21_V_per_m2": 9.19, "asymmetry": 0.66, "isotope": "121Sb", "quadrupole_coupling_size_MHz": 121, "highest_NQR_line_MHz": 33.8}, "Sb2": {"Vzz_1e21_V_per_m2": -6.1, "asymmetry": 0.52, "isotope": "121Sb", "quadrupole_coupling_size_MHz": 80.1, "highest_NQR_line_MHz": 22.9}, "As": {"Vzz_1e21_V_per_m2": 4.9, "asymmetry": 0.8, "Vzz_axis": "at 68° to its shortest bond (to Sr)", "isotope": "75As", "quadrupole_coupling_size_MHz": 36.9, "highest_NQR_line_MHz": 20.3}}}, "ground_state": {"method": "r²SCAN+rVV10", "program": "dft", "energy_above_hull_meV_per_atom": 61, "magnetic_order": "none"}, "notes_on_the_results": {"notes": ["By Löwdin's projections, As's p orbital along the axis of Vzz holds 1.37 electrons, and the two across it 1.40 each on average. These counts move charge from anions to cations, so they compare only between sites with like neighbours, and to about 0.03 electron. In our tests an imbalance of under 0.2 electron followed the gradient poorly.", "Where the asymmetry is near 1, Vzz's sign and axis say little."]}, "run_times": {"this_property": ["r²SCAN+rVV10 single point with electric field gradients (20 atoms, 60 k-points): 18 s on 16 vCPUs (AMD EPYC).", "r²SCAN+rVV10 single point (20 atoms, 60 k-points): 30 s on 16 vCPUs (AMD EPYC).", "Together these used 13 vCPU-minutes."]}}